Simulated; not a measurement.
{"formula": "Ta3ZnN", "space_group": "Cmcm", "property": "surface energy and work function", "of": {"face": "(0 1 0)", "termination": "Zn, with 2 Ta at 1.30 Å beneath it as cut"}, "method": {"name": "r²SCAN on a slab", "program": "dft", "known_error": "In our r²SCAN tests, work functions were 0.2 eV too low on average and up to 0.7 (37 faces of 16 crystals), and five elements' mean surface energies within 21% of measurement; compounds' are untested."}, "notes": ["The surface stress is rough: in our test on one face of a metal, it went from 0.8 to 1.9 N/m with the mesh and the thickness.", "The cut isn't flat, but goes round some atoms.", "The cut breaks 30.5 Ta–Zn (2.63 to 2.73 Å) and 15.2 Ta–Ta (3.02 Å) bonds per nm², for the two new faces together.", "The slab is bare and stoichiometric. A learned potential (PET-OMat) chose its cut and starting positions, from which r²SCAN relaxed it. A reconstruction may have been missed, and no other thickness was tried.", "The values leave out spin–orbit coupling."], "structure": {"cell": {"a": 3.158, "b": 10.783, "c": 8.313}, "sites": [["Ta", "4c", 0, 0.0479, 0.25], ["Ta", "8f", 0, 0.3636, 0.0475], ["Zn", "4c", 0, 0.743, 0.25], ["N", "4a", 0, 0, 0]], "relaxed_in": "r²SCAN", "starting_structure": "a calculated one from the Alexandria database", "slab": {"atoms": 30, "thickness_A": 16.2, "surface_cell": {"a": 3.16, "b": 8.31, "gamma": 90.0}}}, "values": {"surface_energy_J_per_m2": 2.64, "work_function_eV": 4.55, "tensile_surface_stress_averaged_over_directions_N_per_m": 3.7, "outer_atoms_move_out_from_slab_middle_A": {"Zn": 0.18}}, "ground_state": {"method": "r²SCAN", "program": "dft", "energy_above_hull_meV_per_atom": 80, "magnetic_order": "none"}, "run_times": {"this_property": ["The learned potential PET-OMat, first guess at the structure, which DFT may not use (10 atoms): 9 s on 4 vCPUs (AMD EPYC).", "The learned potential PET-OMat, screening and relaxations of candidate slabs, 3 runs (at most 112 atoms): from 37 s (1 face) to 4.4 min (13 faces) on 16 vCPUs (Intel Xeon), summing to 5.7 min.", "r²SCAN relaxation in a fixed cell, 2 runs (cell with vacuum, 7 steps): 40 s (30 atoms, 60 k-points) and 48 s (50 atoms, 30 k-points) on 16 vCPUs (AMD EPYC).", "r²SCAN relaxation in a fixed cell (20 atoms, 84 k-points, cell with vacuum, 6 steps): 5.8 min on 4 vCPUs (Intel Xeon Platinum 8259CL).", "r²SCAN single point, 4 runs: from 71 s (10 atoms, 1,568 k-points) to 2.6 min (50 atoms, 56 k-points, cell with vacuum) on 4 vCPUs (Intel Xeon), summing to 6.8 min.", "r²SCAN single point (20 atoms, 180 k-points, cell with vacuum): 4 s on one H100 GPU.", "r²SCAN single point (30 atoms, 126 k-points, cell with vacuum): 35 s on 16 vCPUs (AMD EPYC).", "Together these used 2.9 vCPU-hours and 4 s of an H100.", "These runs were for 3 cuts of its faces together."]}}